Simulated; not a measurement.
{"what": "The passage of one Na atom through graphene with no defect, at 6% biaxial tension.", "series": ["Metals through graphene with no defect, at 6% biaxial tension (the metal changes)", "Na through graphene with no defect, under biaxial tension (the strain changes)"], "method": "Plane-wave PAW DFT in our DFT code, with a smooth cutoff about 390 eV, Gaussian smearing of 0.05 eV, a dipole correction and a search for lower electronic states at each minimum and top. Structures, and every value that names no other method, are from r²SCAN+rVV10 on a shifted 2×2 k-mesh, at its own lattice constant. The values of HSE06+rVV10, rev-vdW-DF2, RPBE are single points at those structures, and not their own minima or saddles. HSE06's rVV10 has our DFT code's own fitted damping. RPBE has no dispersion. Each value under energies includes the change that r²SCAN+rVV10 gave on a shifted 4×4 k-mesh. The periodic cell is neutral, with one guest, and the sheet free-standing, with no substrate, metal film or field. Energies are static, with no zero-point or thermal terms, and with collinear spin and no spin–orbit coupling.", "search": "The learned potential PET-MAD-S 1.6 proposed the structures: it dropped the atom on up to ten spots of each face (or of one, where they're alike) and put it at 16 random places in the sheet, all within 2.3 Å of the cell's middle, and relaxed 12 ways through, of which 2 had their minima relaxed in DFT. The minima and tops given here were then relaxed in r²SCAN+rVV10, with every atom free and the cell fixed, the tops by a climbing elastic band. The atom was also dropped on any of the usual sites that those lacked in r²SCAN+rVV10 itself. The path is the lowest over all those hops, which may be joined through copies by symmetry. Hops that looked far lower than the highest weren't climbed. No path was tried on which the atom stays behind in place of one of the sheet's, so a lower route may exist.", "lab_check": "The barriers are unchecked, as we found no measured one for a metal's passage through a known opening. Against related measurements, mostly on supported sheets or bulk crystals, r²SCAN+rVV10 missed two of our marks. Taking a top under the free atom's energy plus 0.3 eV as passable, it gave 4 of 5 reported outcomes (3 of them inferred with DFT's help), but not the only one that was blocked, Au at bilayer silica. For K on graphene it gave a binding 46% (0.46 eV) stronger, and a height just over 7% lower, than those on graphite, against marks of 25% and 7%. It met our marks on 6 bond lengths in graphene's holes (1.2% off on average; 4 are EXAFS fits of N-doped carbon powders) and on adatoms' sites and magnetism (5 of 6 right, but not Co's site).", "known_errors": "The search can miss a lower path or minimum. A second one, with other random starts and twice the effort, moved 5 of 58 random cases' barriers by over 0.1 eV: one down by 0.4 eV (53%), and four up by 8 to 14%. Another learned potential led DFT to a barrier over 0.1 eV lower in 2 of 27 (by 4 to 5%), and to such a deeper minimum in 1 of 28 (by 7% of its binding). Cells about twice as large moved 10 barriers by 0.05 eV on average (1.5% of their mean, but 45% of the smallest), and their binding energies by up to 7%, though the cases that depend most on the k-mesh weren't among them. In 4 cases VASP, on the same structures, differed by up to 0.02 eV in the barrier (at most 8%) and up to 0.13 eV in the binding energy (29% of that one).", "definitions": "A minimum counts if the guest has pulled none of the sheet's atoms from its place, or else only where no other was found. A landing is the lowest such one that an atom dropped from that side relaxed into, which can lie within the sheet, or at which the proposed paths stopped at over 0.5 Å from the middle on that side, if the way from there has the same top. A barrier is the path's top over that landing, so it leaves out the energy to get away again afterwards. The binding energy is the free atom's and the empty sheet's, less that of the deepest minimum that counts, which needn't lie on the path. A height is over the sheet's middle plane, as that lies about the atom. The solid metal is bcc Na.", "empty_sheet": {"cell": "C72", "unstrained_lattice_constant_A": 2.455, "faces_are_alike": true, "widest_straight_channel_radius_to_the_nuclei_A": 1.5, "buckling_A": 0.0, "cell_moment_muB": {"r²SCAN+rVV10": 0.0, "HSE06+rVV10": 0.0, "rev-vdW-DF2": 0.0, "RPBE": 0.0}, "work_function_of_the_upper_face_eV": 4.75}, "free_atom_moment_muB": {"r²SCAN+rVV10": 1.0, "HSE06+rVV10": 1.0, "rev-vdW-DF2": 1.0, "RPBE": 1.0}, "energies": {"barrier_from_above_eV": {"r²SCAN+rVV10": 10.86, "HSE06+rVV10": 11.03, "rev-vdW-DF2": 10.82, "RPBE": 10.99}, "binding_energy_eV": {"r²SCAN+rVV10": 1.5, "HSE06+rVV10": 1.36, "rev-vdW-DF2": 1.26, "RPBE": 1.0}, "top_over_the_free_atom_eV": {"r²SCAN+rVV10": 9.36, "HSE06+rVV10": 9.67, "rev-vdW-DF2": 9.56, "RPBE": 9.99}, "deepest_minimum_over_the_solid_metal_eV": {"r²SCAN+rVV10": -0.36}, "top_over_the_solid_metal_eV": {"r²SCAN+rVV10": 10.5}}, "agreement": {"barrier_from_above": "The 4 functionals span 0.21 eV (2% of r²SCAN+rVV10's value), and agree on the sign.", "binding_energy": "The 4 functionals span 0.50 eV (33% of r²SCAN+rVV10's value), and agree on the sign.", "top_over_the_free_atom": "The 4 functionals span 0.63 eV (7% of r²SCAN+rVV10's value), and agree on the sign."}, "rates": {"about": "log₁₀ of the passages a second of an atom at the upper landing, by Arrhenius's law with an assumed, and not calculated, attempt frequency of 10¹³ per second. It leaves out getting away on the far side, and the atom's leaving by easier ways.", "at_100_C": {"r²SCAN+rVV10": -133.7, "HSE06+rVV10": -136.0, "rev-vdW-DF2": -133.1, "RPBE": -135.4, "spread_in_decades": 2.8}, "at_400_C": {"r²SCAN+rVV10": -68.3, "HSE06+rVV10": -69.6, "rev-vdW-DF2": -68.0, "RPBE": -69.3, "spread_in_decades": 1.6}}, "landing_from_above": {"height_A": 2.18, "nearest_neighbours_A": {"C": [2.65, 2.65, 2.66, 2.66, 2.66, 2.66]}, "guest_hirshfeld_moment_muB": 0.0, "guest_bader_charge_e": 0.92, "largest_move_of_a_sheet_atom_A": 0.01, "cell_moment_muB": {"r²SCAN+rVV10": 0.0, "HSE06+rVV10": 0.75, "rev-vdW-DF2": 0.0, "RPBE": 0.0}, "about_the_moments": "On so coarse a k-mesh a hybrid can give a sheet with little or no gap a false moment.", "work_function_of_the_upper_face_eV": 3.19}, "top_of_the_path": {"height_A": 0.21, "nearest_neighbours_A": {"C": [2.09, 2.1, 2.13, 2.18, 2.37, 2.41]}, "guest_hirshfeld_moment_muB": 0.06, "guest_bader_charge_e": 0.81, "sheet_bonds_opened": ["C–C from 1.50 to 3.39 Å", "C–C from 1.50 to 3.54 Å"], "largest_move_of_a_sheet_atom_A": 1.85, "cell_moment_muB": {"r²SCAN+rVV10": 1.0, "HSE06+rVV10": 1.0, "rev-vdW-DF2": 1.0, "RPBE": 1.0}, "work_function_of_the_upper_face_eV": 4.48, "energy_of_bending_the_sheet_alone_eV": 10.73}, "path": {"about": "From above to below, in r²SCAN+rVV10, without the finer mesh. Energies count from the landing from above, and the images' include the smearing's entropy.", "steps": [{"minimum_eV": 0.0, "height_A": 2.18, "nearest_neighbours_A": {"C": [2.65, 2.65, 2.66, 2.66, 2.66, 2.66]}}, {"hop": "climbed", "top_eV": 10.7, "images_height_A": [2.18, 1.84, 1.5, 0.21, -0.9, -1.64, -1.99, -2.3, -2.18], "images_eV": [0.0, 2.99, 8.63, 10.71, 9.22, 6.91, 1.4, 0.18, 0.0], "images_cell_moment_muB": [0.0, 0.0, 1.0, 1.0, 1.0, 1.0, 0.0, 0.0, 0.0]}, {"minimum_eV": 0.0, "height_A": -2.18, "nearest_neighbours_A": {"C": [2.65, 2.65, 2.66, 2.66, 2.66, 2.66]}}]}, "structures": {"about": "Cartesian positions in Å, from r²SCAN+rVV10, of the guest and of 24 of the sheet's atoms about its way.", "cell": [[15.612, 0.0, 0.0], [-7.806, 13.521, 0.0], [0.0, 0.0, 14.0]], "empty": ["C 0.00 1.50 0.00", "C 1.30 0.75 0.00", "C -1.30 3.76 0.00", "C 0.00 3.00 0.00", "C 2.60 -3.00 0.00", "C 1.30 -0.75 0.00", "C 2.60 -1.50 0.00", "C 2.60 1.50 0.00", "C 3.90 0.75 0.00", "C 1.30 3.76 0.00", "C 2.60 3.00 0.00", "C 3.90 -0.75 0.00", "C -3.90 0.75 0.00", "C -2.60 -3.00 0.00", "C -1.30 -3.76 0.00", "C -3.90 -0.75 0.00", "C -2.60 -1.50 0.00", "C -2.60 1.50 0.00", "C -1.30 0.75 0.00", "C -2.60 3.00 0.00", "C 0.00 -3.00 0.00", "C 1.30 -3.76 0.00", "C -1.30 -0.75 0.00", "C 0.00 -1.50 0.00"], "landing_from_above": ["Na 0.00 0.00 2.18", "C 0.00 1.51 -0.01", "C 1.31 0.76 -0.01", "C -1.30 3.76 0.00", "C 0.00 3.01 0.00", "C 2.61 -3.01 0.00", "C 1.31 -0.76 -0.01", "C 2.61 -1.51 0.00", "C 2.61 1.51 0.00", "C 3.91 0.75 0.00", "C 1.30 3.76 0.00", "C 2.61 3.01 0.00", "C 3.91 -0.75 0.00", "C -3.91 0.75 0.00", "C -2.61 -3.01 0.00", "C -1.30 -3.76 0.00", "C -3.91 -0.75 0.00", "C -2.61 -1.51 0.00", "C -2.61 1.51 0.00", "C -1.31 0.76 -0.01", "C -2.61 3.01 0.00", "C 0.00 -3.01 0.00", "C 1.30 -3.76 0.00", "C -1.31 -0.76 -0.01", "C 0.00 -1.51 -0.01"], "top_of_the_path": ["Na -0.38 0.49 0.45", "C -0.65 2.39 1.48", "C 1.56 0.58 -0.34", "C -1.41 3.95 0.15", "C -0.11 3.30 0.58", "C 2.67 -3.09 -0.13", "C 1.48 -0.86 -0.29", "C 2.71 -1.61 -0.16", "C 2.70 1.38 -0.11", "C 4.00 0.69 -0.09", "C 1.29 3.79 0.22", "C 2.60 2.96 0.06", "C 4.00 -0.82 -0.12", "C -3.93 0.79 0.22", "C -2.60 -3.14 -0.08", "C -1.28 -3.87 -0.12", "C -3.87 -0.76 0.06", "C -2.58 -1.65 -0.10", "C -2.81 1.76 0.60", "C -1.74 1.75 1.50", "C -2.72 3.20 0.15", "C 0.05 -3.16 -0.18", "C 1.35 -3.86 -0.14", "C -1.27 -1.23 -0.35", "C 0.07 -1.71 -0.31"]}, "run_times": ["relaxation with r²SCAN+rVV10 in our DFT code (2 atoms): 4 s on 8 vCPUs (AMD EPYC).", "starting structures, relaxed by the learned potential PET-MAD-S 1.6 (72 atoms): 51 s on 4 vCPUs (AMD EPYC).", "r²SCAN+rVV10 relaxations in our DFT code, with searches for lower electronic states, 6 runs (72 to 73 atoms): 77 to 514 s each on 16 vCPUs (AMD EPYC, Intel Xeon).", "a search for resting places and paths, by the learned potential PET-MAD-S 1.6 (73 atoms): 1,176 s on 8 vCPUs (AMD EPYC).", "r²SCAN+rVV10 climbing elastic band in our DFT code, with a search for lower electronic states at its top, 4 runs (73 atoms): 310 to 1,253 s each on 16 vCPUs (AMD EPYC, AMD EPYC 9755).", "single points in our DFT code, with searches for lower electronic states, by r²SCAN+rVV10, rev-vdW-DF2, RPBE, 4 runs (1 to 73 atoms): 38 to 595 s each on 16 vCPUs (AMD EPYC, Intel Xeon).", "HSE06+rVV10 single point in our DFT code, started from r²SCAN+rVV10's, with searches for lower electronic states, 2 runs (73 atoms): 24 to 47 s each on one H100.", "single points in our DFT code, with searches for lower electronic states, by r²SCAN+rVV10 (72 atoms): 204 s on 16 vCPUs (AMD EPYC).", "HSE06+rVV10 single point in our DFT code, started from r²SCAN+rVV10's, with searches for lower electronic states, 2 runs (1 to 72 atoms): 14 to 25 s each on one H200.", "r²SCAN+rVV10 relaxation of the solid metal in our DFT code (1 atoms): 13 s on 8 vCPUs (AMD EPYC)."]}